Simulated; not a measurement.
{"formula": "Ga7Al2", "space_group": "P-31m", "property": "relaxed structure and formation energy", "method": {"name": "r²SCAN", "program": "dft", "known_error": "On alloys and other crystals with few anions or none in our tests, it missed measured formation enthalpies by 0.05 eV per atom and volumes by 1.5% on average. Its competing phases and elements may have used any of our builds. Put on one zero, their energies agreed within 0.13 meV per atom in nine of ten, but about one magnetic run in fifty ended in another state."}, "notes": ["The hull is built from a list of measured and predicted phases of these elements, in the same method. Most of those were relaxed by a learned potential and then loosely by DFT, which in a few left the potential's cell as it was.", "The states at the Fermi level are averaged over about 0.1 eV.", "A label such as Ga1 counts that element's sites, in the structure's order.", "The formation energy is relative to α-Ga and fcc Al.", "Our list of phases has no other structure of this formula, so none was compared."], "caution": "Some of these results are doubtful; see the notes after them.", "structure": {"cell": {"a": 5.02, "c": 7.12}, "sites": [["Ga", "1a", 0, 0, 0], ["Ga", "6k", 0.3367, 0, 0.3311], ["Al", "2c", "1/3", "2/3", 0]], "relaxed_in": "r²SCAN", "before_relaxation": {"source": "a calculated one from the Alexandria database", "space_group": "P-31m", "cell": {"a": 4.921, "c": 7.968}, "sites": [["Ga", "1a", 0, 0, 0], ["Ga", "6k", 0.3353, 0, 0.3282], ["Al", "2c", "1/3", "2/3", 0]]}}, "values": {"formation_energy_eV_per_atom": 0.126, "energy_above_hull_meV_per_atom": 126, "cohesive_energy_eV_per_atom": 2.88, "band_gap_eV": 0.0, "states_at_fermi_level_per_eV_per_atom": 0.36, "unenhanced_sommerfeld_coefficient_mJ_per_K2_per_mol_of_atoms": 0.85, "density_g_per_cm3": 5.79, "volume_Å3_per_atom": 17.27, "magnetic_order": "none", "dimensions_of_bonding": 3, "is_polar": false, "nearest_neighbours_Å": {"Ga–Ga": 2.88, "Ga–Al": 2.89}, "neighbours": {"Ga1": "6 Al at 2.90 Å and 6 Ga at 2.90 Å [cuboctahedron]", "Ga2": "10 Ga at 2.88 to 2.94 Å and 2 Al at 2.89 Å [cuboctahedron]", "Al": "9 Ga (6 at 2.89 and 3 at 2.90 Å) and 3 Al at 2.90 Å [cuboctahedron]"}, "lowest_mixture_of_other_formulas": [{"formula": "Ga", "share_of_atoms": 0.778}, {"formula": "Al", "share_of_atoms": 0.222}], "energy_above_that_mixture_meV_per_atom": 126}, "notes_on_the_results": {"notes": ["DFT reaches this structure both by itself and after a learned potential has taken the relaxation's first steps. No distortion of lower symmetry was looked for, except any that an order of spins or orbitals brings, so the crystal may be unstable against one.", "In a separate calculation of its elastic constants at 0 K, a strain lowered the structure's energy, so it came out mechanically unstable. These values are for it undistorted.", "The relaxed crystal is itself among the listed phases, one from Alexandria.", "No lower state came from starting with parallel or opposed spins."]}, "run_times": {"relaxation_and_ground_state": ["The learned potential PET-MAD, first guess at the structure, which DFT may not use (9 atoms): 24 s on 4 vCPUs (Intel Xeon).", "r²SCAN single point, 9 runs: from 7 s (9 atoms, 245 k-points, light settings) to 15 s (18 atoms, 96 k-points, spin-polarised, light settings) on 4 vCPUs (AMD EPYC), summing to 96 s.", "r²SCAN single point, 2 runs (18 atoms, 96 k-points, spin-polarised, light settings): 10 to 12 s each on 16 vCPUs (AMD EPYC).", "r²SCAN relaxation, 5 runs (9 atoms): from 7 s (294 k-points, 4 steps) to 11 s (700 k-points, 7 steps) on 16 vCPUs (AMD EPYC), summing to 45 s.", "r²SCAN relaxation, 2 runs (9 atoms, 144 k-points, 5 steps): 11 s each on 4 vCPUs (AMD EPYC).", "r²SCAN single point with band energies (9 atoms, 384 k-points, bands at 179 k-points): 5 s on 16 vCPUs (AMD EPYC).", "Together these used 29 vCPU-minutes."]}}